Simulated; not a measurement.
{"formula": "La4Al2O9", "space_group": "P2_1/c", "property": "point defect", "of": {"defect": "Co on Al's site", "site": ["Al", "4e", 0.1503, 0.1937, 0.6229]}, "method": {"name": "HSE06 supercell at one k-point, with the atoms held where r²SCAN left them after a search in PBEsol, and corrected for its size", "program": "VASP 6.6.1, with our DFT code for the band gap and the permittivities, and pydefect 0.10.1 for the correction", "known_error": "Twelve levels of V to Ni in five semiconductors, none an oxide or halide, lay 0.2 eV too near the valence band on average and up to 0.75."}, "notes": ["Where Co has a partly filled d or f shell, its levels are less sure, since its structures and spins come from semilocal functionals, and a hybrid too can misplace such a shell. Much of the conduction-band bottom lies on La, whose 4f levels r²SCAN misplaces, so the defect's levels are less sure than usual.", "An electron that might trap itself beside it wasn't sought. Only the nearest neighbours are listed, so longer bonds may be left out.", "The remaining notes are on the crystal's structure and ground state.", "The gap in r²SCAN is typically 20 to 30% too narrow, by our tests."], "caution": "Some of these results are doubtful; see the notes after them.", "structure": {"cell": {"a": 7.946, "b": 11.087, "c": 11.449, "beta": 109.82}, "sites": [["La", "4e", 0.0246, 0.0943, 0.2922], ["La", "4e", 0.1667, 0.6256, 0.5737], ["La", "4e", 0.3369, 0.1262, 0.9173], ["La", "4e", 0.4721, 0.5811, 0.188], ["Al", "4e", 0.1503, 0.1937, 0.6229], ["Al", "4e", 0.2721, 0.6957, 0.8689], ["O", "4e", 0.0633, 0.7392, 0.8778], ["O", "4e", 0.0703, 0.0079, 0.8981], ["O", "4e", 0.1374, 0.2284, 0.4708], ["O", "4e", 0.2029, 0.0445, 0.6748], ["O", "4e", 0.2694, 0.7172, 0.2388], ["O", "4e", 0.281, 0.2156, 0.2471], ["O", "4e", 0.279, 0.5443, 0.8268], ["O", "4e", 0.4146, 0.7336, 0.0172], ["O", "4e", 0.4252, 0, 0.1064]], "relaxed_in": "r²SCAN", "starting_structure": "a calculated one from the Materials Project"}, "values": {"host_band_gap_eV": 5.71, "stable_charges": [1, 0, -1, -2], "transition_levels": [{"charges": "+1/0", "above_valence_band_eV": 1.23, "below_conduction_band_eV": 4.48}, {"charges": "0/-1", "above_valence_band_eV": 2.8, "below_conduction_band_eV": 2.92}, {"charges": "-1/-2", "above_valence_band_eV": 5.2, "below_conduction_band_eV": 0.51}]}, "ground_state": {"method": "r²SCAN", "program": "our DFT code", "energy_above_hull_meV_per_atom": 12, "magnetic_order": "none"}, "notes_on_the_results": {"notes": ["Charges from +4 to −4 were calculated, in a supercell of 120 atoms whose images lie 11.5 Å apart. There, at one mean-value k-point, away from Γ, VASP relaxed 50 defect structures with PBEsol, and then, with r²SCAN, the best at each charge that the defect held. A relaxation stops, often at its first step in the second functional, once it is predicted to gain under 4 meV more in the first or 8 meV in the second, and that gain is counted. One that runs out of steps may have up to 50 meV left. The size correction (after Kumagai and Oba) uses a static permittivity of 13.2 to 17.8 by axis. Of two sites it is on the one that is lowest at a charge of 0, by 0.05 eV in PBEsol. Its other charges were started only there, and on another site its levels may differ.", "VASP then ran HSE06 on seven of the defect's structures and on the perfect cell, with the atoms held. Those are the states that were stable in r²SCAN or might become so, with any other spin that lay lowest in PBEsol but that neither of the two could hold, and the hybrid hasn't tested any other charge. The valence-band top is the perfect cell's highest level, moved by r²SCAN's step from its k-point to the true top, and the gap of 5.7 eV is HSE06's by our DFT code.", "As the Fermi level rises through the gap, the defect's charge goes from +1 to 0, then −1, then −2. (+1/0) lies 1.23 eV above the valence-band top and 4.48 eV below the conduction-band bottom. (0/−1) lies 2.80 eV above the valence-band top and 2.92 eV below the conduction-band bottom. (−1/−2) lies 5.20 eV above the valence-band top and 0.51 eV below the conduction-band bottom.", "Counting from the valence-band top, the study from r²SCAN's energies, in the same gap, has (+2/+1) at 0.53 eV; (+1/0) at 1.84 eV; (0/−1) at 3.15 eV; (−1/−2) at 4.83 eV; (−2/−3) at 5.57 eV.", "At a charge of 0, with four unpaired electrons and 79% of the atoms' spin on one Co, it has 4 O at 1.80 to 1.90 Å, where Al had 4 O at 1.76 Å. At a charge of −1, with three unpaired electrons and 92% of the atoms' spin on one Co, it has 4 O at 1.93 to 1.98 Å, where Al had 4 O at 1.76 Å. At a charge of +1, with five unpaired electrons and 67% of the atoms' spin on one Co, it has 4 O at 1.77 to 1.81 Å, where Al had 4 O at 1.76 Å. At a charge of −2, with two unpaired electrons and 95% of the atoms' spin on one Co, it has 3 O at 1.84 to 2.14 Å, where Al had 4 O at 1.76 Å (of which 1 O is now 2.45 Å away), and lies 0.5 Å off the site.", "At a charge of +2, HSE06 leaves a force of 0.8 eV/Å, net of any in the perfect cell, on an atom of a localised state that misses being stable by 0.15 eV, so that state might gain up to some tenths of an eV by relaxing.", "In r²SCAN another spin lay about as low at a charge of +2. The hybrid may not have been run with that spin, so such a charge may be more stable than it seems here.", "HSE06 often makes so wide a gap too narrow, by a few tenths of an eV or, in the widest, by over 2 eV, so levels may lie further from one edge or both than is given, and one just inside the true gap may be missed."]}, "run_times": {"this_property": ["Our DFT code, r²SCAN single point (60 atoms, 12 k-points): 15 s on 16 vCPUs (AMD EPYC).", "Our DFT code, HSE06 single point with band energies (60 atoms, 6 k-points, bands at 1 k-point): 7.9 min on 32 vCPUs (AMD EPYC).", "Our DFT code, r²SCAN single point with band energies (60 atoms, 24 k-points, bands at 4 k-points): 22 s on 16 vCPUs (AMD EPYC).", "Our DFT code, r²SCAN DFPT Γ-point phonons, permittivity and Born charges with their ground state (60 atoms, 12 k-points, further k-points of its own for the field's response): 6.8 min on 16 vCPUs (AMD EPYC).", "pydefect, finite-size charge corrections, 62 runs: 2 to 4 s each on 4 vCPUs, summing to 2.6 min.", "Its runs, timed or not, include those on the perfect crystal, and the semilocal search for the defect's structures."]}}